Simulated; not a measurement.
{"formula": "BN", "space_group": "P-6m2", "property": "piezoelectric response", "method": {"name": "r²SCAN+rVV10, from the Berry phases and stresses of strained cells, the Born charges and the vibrations at Γ, at 0 K, with the response to a field in r²SCAN", "program": "dft", "known_error": "In our tests of r²SCAN on three crystals like wurtzite, d₃₃ was 2 to 20% from the measured one, and a soft crystal's coefficients, or those whose electrons' and atoms' parts largely cancel, can be much further off."}, "notes": ["The coefficients are the independent ones of one domain, in Voigt's notation, with x along a and y in the plane of a and b. e is for a held strain, and d for a free crystal. Both change sign in the inverted crystal.", "The remaining notes are on the crystal's structure and ground state.", "The gap in r²SCAN+rVV10 is typically 20 to 30% too narrow, by our tests."], "caution": "Some of these results are doubtful; see the notes after them.", "structure": {"cell": {"a": 2.5, "c": 6.508}, "sites": [["B", "1a", 0, 0, 0], ["B", "1d", "1/3", "2/3", 0.5], ["N", "1b", 0, 0, 0.5], ["N", "1e", "2/3", "1/3", 0]], "relaxed_in": "r²SCAN+rVV10", "starting_structure": "a calculated one from the Alexandria database"}, "values": {"largest_longitudinal_e_C_per_m2": 0.35, "largest_longitudinal_d_pC_per_N": 0.5, "largest_shear_d_pC_per_N": 1.0, "size_of_hydrostatic_d_pC_per_N": 0.0, "largest_longitudinal_g_mV_m_per_N": 8.7, "largest_thickness_coupling_k2_percent": 0.2, "largest_shear_thickness_coupling_k2_percent": 0.6, "largest_clamped_film_e31f_C_per_m2": 0.43, "largest_harvesting_figure_GPa": 3.3, "e_C_per_m2": {"e22": 0.35}, "d_pC_per_N": {"d22": 0.5}, "elastic_constants_GPa": {"C11": 932, "C12": 206, "C13": -0.9, "C33": 38.2, "C44": 6.5}}, "ground_state": {"method": "r²SCAN+rVV10", "program": "dft", "energy_above_hull_meV_per_atom": 0, "magnetic_order": "none"}, "notes_on_the_results": {"notes": ["The longitudinal e is largest in size along the lattice's [1 −1 0], at +0.35 C/m². Of that, +1.08 comes from the electrons with the atoms held, and −0.73 from the atoms' shifts, to which the vibration at 1371 cm⁻¹ (56% B and 44% N, by kinetic energy) gives −0.61.", "A plate's most nearly longitudinal thickness vibration has a coupling k² of up to 0.2%, with the plate's normal along the lattice's [1 −1 0]. Along it, the static permittivity with the cell held is 6.3, and the stiffness against stretching is 932 GPa. A shear thickness vibration's k² is up to 0.6%, with the normal along a. Its motion is along (x, y, z) = (0.00, 1.00, 0.00), with an e of 0.35 C/m² in size and a stiffness at zero field of 363 GPa. The static permittivity along that normal is 6.3.", "In a film that its substrate holds in the plane, the transverse coefficient e₃₁,f, which is the charge on its faces for a stretch in the plane, is up to 0.43 C/m² in size, with the film's normal along the lattice's [1 −1 0]. With that normal, e₃₁,f is −0.43 C/m² for a stretch along (x, y, z) = (0.50, 0.87, 0.00), against 0.00 for one across that. Of the −0.43, −1.32 comes from the electrons with the atoms held, and +0.89 from the atoms' shifts, to which the vibration at 1371 cm⁻¹ (56% B and 44% N, by kinetic energy) gives +0.74. The harvesting figure e₃₁,f²/ε is up to 3.3 GPa, with the normal along the lattice's [1 −1 0], where the film's relative permittivity is 6.3.", "In size, the largest longitudinal d is 0.5 pC/N, along the lattice's [1 −1 0]. The largest voltage coefficient g of a plate with electrodes on its faces, which is d over the free crystal's permittivity, both along its normal, is 8.7 mV m/N, along the lattice's [1 −1 0]. The largest shear coefficient of any cut is 1.0 pC/N in size, with the field along a, and the shear in a plane that contains the field. The crystal isn't polar, so an equal pressure on all sides gives no polarisation.", "The electrons' and the atoms' parts largely cancel, so e and the figures that follow from it are rough."]}, "run_times": {"this_property": ["r²SCAN+rVV10 finite-difference Γ-point phonons with their ground state (4 atoms, 324 k-points): 28 s on 4 vCPUs (Intel Xeon).", "r²SCAN DFPT permittivity and Born charges with their ground state (4 atoms, 324 k-points, further k-points of its own for the field's response): 8 s on 4 vCPUs (AMD EPYC).", "r²SCAN+rVV10 single point with Berry-phase polarisation, 5 runs (4 atoms, 400 k-points): 6 to 8 s each on 4 vCPUs (Intel Xeon), summing to 34 s.", "Together these used 4.7 vCPU-minutes."]}}